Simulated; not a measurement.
{"material": "amorphous SiO₂/largely crystalline HfO₂ with an oxide layer of 75% Ce and 25% Lu", "family": "dipole layers between amorphous silica and largely crystalline hafnia", "design": {"dopant": "Lu", "codopant": "Ce", "share": 75}, "added_cations_1e14_per_cm2": {"Ce": 5.44, "Lu": 1.81}, "method": "Learned potentials made this structure. NEP89 quenched the two films, and PET-MAD relaxed them, and then, with every mass set to 25 u, melted the middle of the stack at 5000 K, held it at 3200 K for 4.5 ps, cooled it to 1400 K in 9 ps and then to 100 K, and relaxed it. r²SCAN at 500 eV (PAW, Γ point, dipole correction) then relaxed it for up to 12 steps, towards 0.12 eV/Å. Atoms tagged 0 stayed where the potentials put them, and those tagged 2 moved as one body. The undoped stacks' and crystalline oxides' values were calculated beforehand in the DFT code, with the same PAW files. A threshold shift is the vacuum step of a blank, which is the same stack with a layer of HfO₂, less this stack's.", "check_against_measurements": "This method missed its check: for six elements, differences between mean shifts were 0.32 V off, where 0.25 was allowed and predicting no change gives 0.44. That supports a large change's direction, and not its size. The other quantities are unchecked. No measured shift was compared for Ce. No measured shift was compared for Lu.", "limits": "There is no silicon channel, gate metal or fixed charge, and the layer was put at the interface by hand. The potentials have no explicit long-range electrostatics. PET-MAD's energies favour large dipoles more than r²SCAN's do, so it probably exaggerates differences between layers. The slab's free faces can set its gap. The melt's height is fixed by an assumed volume for each oxide, which the added thickness mostly repeats.", "note": "This is one small glass. Its step scatters from glass to glass by 0.6 to 1.2 V, depending on the layer, so only the mean of many is a prediction. A state's shares are as the DFT code divides it among the atoms, and another division would give other shares.", "zero_of_the_shifts": "The blank only adds HfO₂ to HfO₂, which should shift nothing, yet its vacuum step lies 0.26 ± 0.05 V from that of the stack with no layer, for an unknown cause. So the zero of these shifts is unsure by about that much, and those from the blank were mostly more negative than the measured ones.", "threshold_shift_of_all_cells_V": {"mean": -0.427, "standard_error": 0.062, "cells": 127, "mean_from_the_stack_with_no_layer": -0.159}, "r2SCAN": {"vacuum_step_hafnia_less_silica_eV": -0.923, "slab_gap_eV": 1.308, "highest_filled_state_shares": {"O": 0.96, "Si": 0.0, "Hf": 0.04, "Ce": 0.0, "Lu": 0.0}, "lowest_empty_state_shares": {"O": 0.04, "Si": 0.0, "Hf": 0.0, "Ce": 0.96, "Lu": 0.0}, "threshold_shift_V": -0.67, "largest_force_left_eV_per_angstrom": 0.107, "dopants": {"Ce": {"effective_coordination_number": 5.16, "oxygen_bond_angstrom": 2.248, "share_of_its_oxygens_on_Si": 0.31, "share_of_its_oxygens_on_Hf": 0.62}, "Lu": {"effective_coordination_number": 5.17, "oxygen_bond_angstrom": 2.229, "share_of_its_oxygens_on_Si": 0.11, "share_of_its_oxygens_on_Hf": 0.78}}, "Si_O_Si_bridges": 43, "oxygens_on_one_Si": 10, "O_O_bonds": 0}, "structure_from_the_learned_potentials": {"cell_angstrom": [10.5, 10.5, 29.0], "elements": "O O O Si O O Si O O Si Si Si O O Si Si O Si O Si O Si Si Si O O Si O Si O O O Si Si O O Si O O Si O O Si O O O O O O O O O O Si O Si Si O O Si O O O O O O O O Si O O O O O O O Hf Hf Hf Hf Hf Hf O Hf O Hf O O O O Hf O Hf O O O Hf O O Hf O O O O O O Hf Hf O O O O Hf Hf O O O O O O O O O O Hf O O O O O Hf Hf Hf Hf O Hf O Hf O O O O O Hf O O O Ce Ce O O O Ce O Ce O Ce O O Lu O O Lu Ce O O O", "tags": "10010000100000111011110111110010001010000100001011110011000110000111010121122221211111121222112222112211111121212121211121222121221122221212122111111111111111111111111", "positions_angstrom": [[0.865, 10.484, 12.54], [1.394, 6.51, 7.332], [8.62, 4.161, 5.075], [0.531, 6.569, 10.949], [8.257, 10.079, 8.615], [5.277, 7.773, 5.547], [3.845, 8.242, 6.115], [9.301, 0.424, 6.513], [4.886, 8.372, 10.064], [4.896, 7.31, 8.826], [1.675, 0.043, 8.701], [8.517, 4.153, 8.203], [9.757, 8.275, 7.246], [2.667, 0.768, 7.664], [8.256, 10.094, 10.218], [7.049, 2.408, 10.962], [5.721, 2.522, 11.932], [6.628, 7.547, 6.401], [4.242, 6.397, 12.287], [2.375, 0.065, 11.858], [4.093, 2.042, 9.814], [3.698, 7.559, 16.485], [4.367, 3.67, 6.118], [5.711, 9.119, 11.249], [9.715, 9.663, 10.744], [10.016, 5.418, 11.456], [8.464, 5.032, 11.108], [2.062, 6.057, 11.016], [2.022, 5.938, 5.95], [6.277, 7.185, 7.968], [2.566, 6.54, 16.938], [3.202, 4.806, 5.983], [3.911, 0.792, 6.653], [8.727, 9.536, 7.164], [6.53, 2.678, 9.437], [3.847, 7.892, 7.719], [10.281, 9.314, 12.215], [3.892, 2.138, 5.695], [4.679, 3.568, 7.707], [0.535, 7.675, 8.053], [0.061, 2.708, 6.244], [8.107, 3.497, 11.556], [7.195, 4.681, 5.746], [7.486, 8.92, 6.333], [1.434, 8.998, 8.297], [0.747, 5.16, 5.233], [4.67, 6.83, 15.335], [3.81, 9.864, 5.872], [0.092, 7.077, 9.493], [7.874, 1.008, 10.95], [5.836, 8.558, 12.796], [3.096, 1.506, 12.191], [7.202, 4.192, 7.283], [10.064, 4.243, 5.895], [7.456, 6.068, 11.752], [3.642, 5.58, 11.03], [5.148, 2.332, 8.636], [7.341, 6.294, 5.684], [0.371, 0.977, 8.5], [4.143, 2.453, 11.382], [2.171, 0.011, 10.238], [2.702, 7.331, 5.36], [9.688, 4.899, 7.346], [8.979, 2.593, 8.32], [5.714, 4.137, 5.268], [4.35, 5.95, 9.585], [3.657, 4.007, 11.377], [8.31, 5.014, 9.51], [9.943, 1.676, 7.368], [7.241, 8.966, 10.699], [5.21, 1.019, 7.649], [5.379, 0.12, 11.634], [9.985, 0.916, 23.925], [6.037, 4.6, 14.098], [4.926, 0.852, 14.891], [1.236, 3.309, 21.909], [2.988, 4.726, 22.39], [1.236, 2.064, 23.497], [8.241, 7.308, 23.5], [6.496, 4.015, 18.521], [6.488, 4.727, 22.39], [8.297, 6.402, 19.83], [2.992, 0.046, 20.348], [10.004, 1.327, 15.654], [6.828, 7.667, 19.306], [1.273, 0.964, 19.668], [0.424, 7.032, 15.141], [8.247, 8.558, 21.917], [9.987, 5.043, 20.347], [1.237, 5.837, 22.11], [9.988, 9.972, 22.403], [1.239, 8.558, 21.917], [9.886, 3.522, 18.787], [7.107, 9.11, 15.268], [9.992, 8.604, 23.879], [2.987, 8.606, 23.873], [8.237, 2.061, 23.495], [2.985, 3.359, 23.865], [4.98, 2.774, 19.224], [8.332, 0.912, 19.93], [9.986, 3.357, 23.87], [4.736, 0.588, 22.106], [2.493, 5.461, 14.381], [7.806, 2.585, 19.016], [6.465, 0.089, 20.306], [2.694, 7.521, 19.728], [4.693, 0.812, 19.556], [9.991, 9.187, 18.176], [4.739, 5.841, 22.102], [9.981, 2.049, 20.215], [6.485, 3.358, 23.861], [2.917, 4.974, 20.156], [2.985, 9.974, 22.399], [1.15, 5.244, 15.948], [2.992, 6.164, 23.918], [4.719, 5.099, 18.078], [8.239, 0.584, 22.111], [2.821, 3.746, 16.547], [3.09, 8.83, 15.663], [3.067, 1.519, 18.304], [2.987, 0.918, 23.921], [10.052, 10.115, 20.155], [1.235, 0.586, 22.112], [4.734, 3.314, 21.906], [6.486, 9.975, 22.398], [1.365, 2.961, 19.174], [6.489, 6.164, 23.917], [8.301, 10.272, 18.276], [8.243, 3.309, 21.909], [8.24, 5.837, 22.106], [9.171, 8.044, 15.168], [3.155, 3.613, 18.522], [4.735, 2.064, 23.491], [4.74, 7.31, 23.496], [9.988, 6.162, 23.922], [9.988, 4.724, 22.394], [8.273, 1.804, 14.67], [1.239, 7.309, 23.501], [6.486, 3.839, 16.545], [6.49, 8.606, 23.87], [9.891, 2.067, 17.412], [4.738, 8.563, 21.914], [6.484, 0.918, 23.919], [1.197, 6.198, 19.724], [10.088, 7.476, 19.381], [5.139, 0.033, 17.795], [8.148, 6.306, 14.719], [6.676, 8.973, 17.438], [3.044, 0.515, 16.31], [1.189, 10.254, 18.062], [4.67, 7.914, 17.728], [3.036, 9.219, 12.502], [2.596, 7.397, 13.606], [10.128, 4.017, 15.509], [6.452, 0.259, 13.825], [0.76, 5.122, 18.056], [6.339, 6.58, 13.514], [6.529, 5.22, 20.261], [8.336, 5.07, 18.357], [4.586, 4.7, 15.74], [9.924, 9.856, 16.068], [8.689, 7.884, 17.155], [7.991, 4.006, 15.064], [4.602, 6.784, 19.747], [9.206, 9.146, 13.385], [0.545, 7.827, 12.034], [1.487, 1.271, 15.29]]}, "structure_after_r2SCAN": {"cell_angstrom": [10.5, 10.5, 29.0], "elements": "O O O Si O O Si O O Si Si Si O O Si Si O Si O Si O Si Si Si O O Si O Si O O O Si Si O O Si O O Si O O Si O O O O O O O O O O Si O Si Si O O Si O O O O O O O O Si O O O O O O O Hf Hf Hf Hf Hf Hf O Hf O Hf O O O O Hf O Hf O O O Hf O O Hf O O O O O O Hf Hf O O O O Hf Hf O O O O O O O O O O Hf O O O O O Hf Hf Hf Hf O Hf O Hf O O O O O Hf O O O Ce Ce O O O Ce O Ce O Ce O O Lu O O Lu Ce O O O", "tags": "10010000100000111011110111110010001010000100001011110011000110000111010121122221211111121222112222112211111121212121211121222121221122221212122111111111111111111111111", "positions_angstrom": [[0.851, 10.475, 12.525], [1.394, 6.51, 7.332], [8.62, 4.161, 5.075], [0.52, 6.552, 10.924], [8.257, 10.079, 8.615], [5.277, 7.773, 5.547], [3.845, 8.242, 6.115], [9.301, 0.424, 6.513], [4.883, 8.396, 10.027], [4.896, 7.31, 8.826], [1.675, 0.043, 8.701], [8.517, 4.153, 8.203], [9.757, 8.275, 7.246], [2.667, 0.768, 7.664], [8.266, 10.115, 10.21], [7.048, 2.42, 10.965], [5.72, 2.513, 11.929], [6.628, 7.547, 6.401], [4.203, 6.45, 12.235], [2.366, 0.077, 11.851], [4.083, 2.056, 9.806], [3.668, 7.481, 16.366], [4.367, 3.67, 6.118], [5.699, 9.146, 11.193], [9.738, 9.676, 10.687], [9.985, 5.441, 11.476], [8.435, 5.064, 11.102], [2.034, 6.006, 10.982], [2.022, 5.938, 5.95], [6.277, 7.185, 7.968], [2.546, 6.433, 16.77], [3.202, 4.806, 5.983], [3.911, 0.792, 6.653], [8.727, 9.536, 7.164], [6.531, 2.675, 9.44], [3.847, 7.892, 7.719], [10.288, 9.302, 12.151], [3.892, 2.138, 5.695], [4.679, 3.568, 7.707], [0.535, 7.675, 8.053], [0.061, 2.708, 6.244], [8.076, 3.534, 11.59], [7.195, 4.681, 5.746], [7.486, 8.92, 6.333], [1.434, 8.998, 8.297], [0.747, 5.16, 5.233], [4.657, 6.79, 15.22], [3.81, 9.864, 5.872], [0.072, 7.056, 9.476], [7.9, 1.032, 10.957], [5.782, 8.601, 12.737], [3.085, 1.519, 12.187], [7.202, 4.192, 7.283], [10.064, 4.243, 5.895], [7.414, 6.128, 11.664], [3.626, 5.576, 11.007], [5.148, 2.332, 8.636], [7.341, 6.294, 5.684], [0.371, 0.977, 8.5], [4.144, 2.452, 11.373], [2.167, 0.022, 10.236], [2.702, 7.331, 5.36], [9.688, 4.899, 7.346], [8.979, 2.593, 8.32], [5.714, 4.137, 5.268], [4.346, 5.952, 9.576], [3.675, 4.011, 11.38], [8.313, 5.004, 9.509], [9.943, 1.676, 7.368], [7.25, 8.998, 10.713], [5.21, 1.019, 7.649], [5.368, 0.154, 11.538], [9.97, 0.821, 23.686], [6.008, 4.608, 13.932], [4.922, 0.753, 14.821], [1.221, 3.214, 21.67], [2.973, 4.631, 22.151], [1.22, 1.968, 23.258], [8.226, 7.213, 23.261], [6.496, 3.929, 18.283], [6.472, 4.632, 22.151], [8.296, 6.315, 19.592], [2.982, -0.046, 20.126], [10.015, 1.25, 15.432], [6.798, 7.57, 19.095], [1.26, 0.897, 19.482], [0.441, 6.945, 14.959], [8.232, 8.462, 21.679], [9.967, 4.961, 20.108], [1.222, 5.742, 21.871], [9.973, 9.877, 22.164], [1.224, 8.463, 21.678], [9.865, 3.435, 18.562], [7.091, 8.969, 15.111], [9.976, 8.509, 23.64], [2.972, 8.511, 23.634], [8.222, 1.966, 23.256], [2.97, 3.264, 23.626], [4.983, 2.705, 19.002], [8.314, 0.849, 19.718], [9.971, 3.262, 23.631], [4.721, 0.493, 21.867], [2.516, 5.394, 14.225], [7.8, 2.509, 18.787], [6.452, -0.006, 20.063], [2.691, 7.421, 19.544], [4.682, 0.758, 19.395], [9.99, 9.136, 17.992], [4.724, 5.746, 21.863], [9.968, 1.974, 19.994], [6.469, 3.262, 23.622], [2.905, 4.886, 19.92], [2.97, 9.879, 22.16], [1.128, 5.116, 15.751], [2.977, 6.068, 23.679], [4.716, 5.023, 17.835], [8.224, 0.489, 21.872], [2.785, 3.652, 16.345], [3.035, 8.739, 15.537], [3.06, 1.455, 18.141], [2.971, 0.823, 23.682], [10.033, 10.039, 19.934], [1.22, 0.491, 21.873], [4.719, 3.219, 21.668], [6.471, 9.88, 22.16], [1.345, 2.884, 18.94], [6.473, 6.069, 23.678], [8.289, 10.213, 18.062], [8.228, 3.214, 21.67], [8.224, 5.742, 21.867], [9.171, 7.949, 15.032], [3.145, 3.537, 18.316], [4.72, 1.969, 23.252], [4.725, 7.215, 23.258], [9.972, 6.067, 23.684], [9.973, 4.629, 22.156], [8.234, 1.694, 14.466], [1.224, 7.214, 23.262], [6.459, 3.703, 16.313], [6.474, 8.511, 23.631], [9.888, 1.976, 17.18], [4.723, 8.468, 21.675], [6.469, 0.822, 23.68], [1.177, 6.116, 19.508], [10.092, 7.394, 19.175], [5.098, -0.041, 17.629], [8.165, 6.222, 14.595], [6.657, 8.914, 17.287], [3.067, 0.449, 16.172], [1.202, 10.173, 17.874], [4.622, 7.879, 17.596], [3.043, 9.243, 12.482], [2.548, 7.378, 13.55], [10.136, 3.879, 15.237], [6.463, 0.192, 13.716], [0.709, 5.035, 17.82], [6.316, 6.616, 13.449], [6.519, 5.133, 20.024], [8.321, 4.997, 18.111], [4.55, 4.635, 15.558], [9.92, 9.79, 15.89], [8.69, 7.813, 17.001], [7.96, 3.932, 14.826], [4.599, 6.678, 19.556], [9.176, 9.092, 13.276], [0.58, 7.835, 11.976], [1.504, 1.181, 15.126]]}, "run_times": ["melt and quench of 2 cells with the learned potential PET-MAD, 64 runs (167 atoms): 2,022 to 11,481 s each on 4 vCPUs (AMD EPYC, Intel Xeon).", "r²SCAN relaxation, 128 runs (167 atoms): 419 to 11,751 s each on 16 vCPUs (AMD EPYC, Intel Xeon).", "HSE06 single point, 4 runs (167 atoms): 603 to 1,278 s each on 16 vCPUs (AMD EPYC, Intel Xeon)."]}